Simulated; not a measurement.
{"formula": "RbK2PdF5", "space_group": "P4/mbm", "property": "Seebeck coefficient against doping and temperature", "of": {"carriers": "holes"}, "method": {"name": "Boltzmann equation at a constant relaxation time, on r²SCAN's bands with spin–orbit coupling", "program": "The DFT code and BoltzTraP2 26.3.1", "known_error": "In our only tests with gaps over 1 eV in r²SCAN, on three oxides and TiCoSb, whose gaps reach 2.2 eV, it fell short of all 14 measured coefficients, typically by a third."}, "notes": ["BoltzTraP2 interpolated the bands from 24 k-points that symmetry leaves distinct, and misses further points near the edges by about 1 meV.", "Each mass is that of one parabolic band with as many holes and the same conductivity or Seebeck coefficient.", "The values without an axis are for grains of all orientations side by side.", "While one sign of carrier conducts, the coefficient depends on how the relaxation time changes with energy, and not on its length. The second set of values has scattering in proportion to the density of states, which in doped crystals missed measurements by more, nearly always falling short, and sometimes had the wrong sign.", "Doping only moves the Fermi level in the static crystal's bands, which is crude at 10²¹ per cm³. Phonon drag and polarons are left out, and whether the crystal can be so doped or so heated isn't calculated.", "The remaining notes are on the crystal's structure and ground state.", "In our tests on compounds of Rh, Ir, Pd, Pt or Au with oxygen or a halogen, the gap in r²SCAN was typically 30 to 50% narrower than HSE06's, which may itself be too wide."], "caution": "Some of these results are doubtful; see the notes after them.", "values": {"net_doping_per_cm3": [1e+18, 1e+19, 1e+20, 1e+21], "seebeck_coefficient_microvolt_per_K": {"300 K": [815, 616, 418, 214], "600 K": [841, 642, 444, 242], "900 K": [864, 667, 468, 268]}, "seebeck_coefficient_with_scattering_by_density_of_states_microvolt_per_K": {"300 K": [810, 612, 413, 212], "600 K": [851, 653, 454, 254], "900 K": [884, 688, 490, 291]}, "seebeck_coefficient_by_axis_microvolt_per_K": {"a": {"300 K": [814, 616, 417, 213], "600 K": [839, 640, 442, 240], "900 K": [860, 663, 464, 264]}, "c": {"300 K": [817, 619, 420, 217], "600 K": [846, 647, 449, 248], "900 K": [874, 677, 478, 279]}}, "conductivity_over_relaxation_time_1e18_per_ohm_m_s": {"300 K": [0.00035, 0.0035, 0.035, 0.33], "600 K": [0.00017, 0.0017, 0.017, 0.16], "900 K": [0.00011, 0.0011, 0.011, 0.11]}, "conductivity_over_relaxation_time_by_axis_1e18_per_ohm_m_s": {"a": {"300 K": [0.00039, 0.0039, 0.039, 0.36], "600 K": [0.00019, 0.0019, 0.019, 0.17], "900 K": [0.00012, 0.0012, 0.012, 0.11]}, "c": {"300 K": [0.00028, 0.0028, 0.028, 0.26], "600 K": [0.00014, 0.0014, 0.014, 0.13], "900 K": [9.6e-05, 0.00096, 0.0095, 0.091]}}, "fermi_level_below_the_valence_band_top_eV": {"300 K": [-0.22, -0.16, -0.1, -0.04], "600 K": [-0.47, -0.35, -0.23, -0.11], "900 K": [-0.73, -0.55, -0.37, -0.19]}, "conductivity_mass_in_electron_masses": {"300 K": [80, 80, 80, 87], "600 K": [160, 160, 160, 180], "900 K": [250, 250, 250, 260]}, "seebeck_mass_in_electron_masses": {"300 K": [12, 12, 12, 11], "600 K": [7.4, 7.4, 7.3, 6.9], "900 K": [5.9, 5.9, 5.9, 5.7]}, "highest_power_factor_over_relaxation_time_1e10_W_per_m_K2_s": {"300 K": 1.5, "600 K": 0.94, "900 K": 0.77}, "doping_at_that_power_factor_per_cm3": {"300 K": 1e+21, "600 K": 1e+21, "900 K": 1e+21}, "seebeck_coefficient_at_that_power_factor_microvolt_per_K": {"300 K": 214, "600 K": 242, "900 K": 268}, "gap_of_these_bands_eV": 2.68}, "structure": {"cell": {"a": 7.154, "c": 6.215}, "sites": [["Rb", "2a", 0, 0, 0], ["K", "4h", 0.1725, 0.6725, 0.5], ["Pd", "2d", 0, 0.5, 0], ["F", "2b", 0, 0, 0.5], ["F", "8k", 0.363, 0.863, 0.2224]], "relaxed_in": "r²SCAN", "starting_structure": "a calculated one from the Materials Project"}, "ground_state": {"method": "r²SCAN", "program": "dft", "energy_above_hull_meV_per_atom": 0, "magnetic_order": "none"}, "notes_on_the_results": {"notes": ["The holes are so heavy that they may hop rather than move in bands, which the calculation assumes.", "The bands have a gap of 2.68 eV, against a gap of 2.79 eV without spin–orbit coupling.", "Within 0.3 eV of their top, the valence bands have maxima at Z (one valley, shared by 2 bands), at A (one valley), at M (one valley, shared by 2 bands, 0.10 eV lower), at Z (one valley, 0.28 eV lower) and further off at other points. Valleys with a barrier of under 15 meV between them count as one.", "The highest power factor is sought among the dopings of 10¹⁷ to 10²¹ per cm³ that give the coefficient the carriers' own sign, and leave the Fermi level within 0.5 eV of the gap. At 300, 600 and 900 K it is still rising at one of those limits."]}, "run_times": {"this_property": ["r²SCAN+SOC single point with band energies, 2 runs (18 atoms, 36 k-points): 20 s (bands at 24 k-points) and 23 s (bands at 32 k-points) on 16 vCPUs (AMD EPYC).", "BoltzTraP2, band interpolation and Boltzmann transport (18 atoms, 16 bands, 24 irreducible k-points): 7 s on 4 vCPUs (AMD EPYC).", "BoltzTraP2, band interpolation and search for valleys (18 atoms, 16 bands, 24 irreducible k-points): 3 s on 4 vCPUs (AMD EPYC).", "Together these used 12 vCPU-minutes."]}}